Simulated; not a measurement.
{"formula": "LaFeGe2", "space_group": "P-1", "property": "magnetic ground state among collinear orders", "method": {"name": "r²SCAN", "program": "dft", "known_error": "On metals of V to Ni other than oxides and halides in our tests, it told rightly whether a magnet has a net moment or is an antiferromagnet in 82 of 96, made strong magnets' net moments 14% too large on average, and gave moments to 13 of 22 that have no magnetic order. Its competing phases and elements may have used one too. Put on one zero, their energies agreed within 0.13 meV per atom in nine of ten, but about one magnetic run in fifty ended in another state."}, "notes": ["The moments are spins alone, and a site's is that within a sphere whose radius is about 0.4 of its atom's shortest bond.", "r²SCAN puts the magnetic metals Cr, Fe and Co too low in energy beside many of their compounds, so one that has been made can seem unstable, most of all where that element is among its competing phases.", "Plain r²SCAN's moments in the antiferromagnetic metals that we tested were about right where the measured ones are large, but 1 to 2 μB too high where those are about 2 μB or less. Plain r²SCAN also gives moments, small or large, to many metals that have no magnetic order."], "caution": "Some of these results are doubtful; see the notes after them.", "structure": {"cell": {"a": 4.326, "b": 4.471, "c": 8.642, "alpha": 104.27, "beta": 90.05, "gamma": 90.25}, "sites": [["La", "2i", 0.2481, 0.1146, 0.2102], ["Fe", "2i", 0.2233, 0.3611, 0.6244], ["Ge", "2i", 0.2462, 0.4507, 0.909], ["Ge", "2i", 0.2699, 0.7862, 0.5003]], "relaxed_in": "r²SCAN", "starting_structure": "a calculated one from the Alexandria database"}, "values": {"magnetic_order": "antiferromagnetic", "kind_of_order_is_decided_in_this_method": true, "net_moment_μB_per_formula_unit": 0.0, "site_moments_μB": {"Fe": [2.41, -2.41]}, "list_of_orders": [{"order": "spins opposed in half of the Fe–Fe pairs at 3.54 Å, half at 3.97 Å, none at 4.49 Å and half at 6.62 Å", "energy_meV_per_magnetic_atom": -58}, {"order": "the ground state's order (spins opposed in half of the Fe–Fe pairs at 3.54 Å, half at 3.97 Å, all at 4.49 Å and half at 6.62 Å)", "energy_meV_per_magnetic_atom": -53}, {"order": "spins opposed in none of the Fe–Fe pairs at 3.54 Å, all at 3.97 Å, all at 4.49 Å and all at 6.62 Å", "energy_meV_per_magnetic_atom": -48}, {"order": "spins opposed in none of the Fe–Fe pairs at 3.54 Å, all at 3.97 Å, all at 4.49 Å and none at 6.62 Å", "energy_meV_per_magnetic_atom": -38}, {"order": "parallel spins", "energy_meV_per_magnetic_atom": 0}, {"order": "spins opposed in all of the Fe–Fe pairs at 3.54 Å, all at 3.97 Å, none at 4.49 Å and all at 6.62 Å", "energy_meV_per_magnetic_atom": 16.1}]}, "ground_state": {"method": "r²SCAN", "program": "dft", "energy_above_hull_meV_per_atom": 45}, "notes_on_the_results": {"notes": ["By their coarse meshes of k-points, the list's energies can be several meV off.", "The crystal's relaxation began in space group P2_1/m with 8 atoms in the primitive cell, and didn't keep that symmetry.", "Spins are parallel out to 3.35 Å, and opposed in all of the Fe–Fe pairs at 3.63 Å and in all at 3.91 Å. The spins form alternating (110) layers, 3.1 Å apart.", "This is the lowest state found from 16 collinear starts. The list's distances and energies, per Fe, are from rougher runs with fewer k-points, on the structure relaxed from parallel spins. With the two compared states relaxed and with the full k-points, this state lies 77 meV per Fe below parallel spins. The order that is lowest in the list ends 7.0 meV per Fe above this one. The list leaves out further states, from −4.1 up.", "By our own fit to the orders' energies, the couplings compete. So a non-collinear order, which this search leaves out, may be lower."]}}